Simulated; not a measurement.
{"formula": "NbW5Mo4", "space_group": "P4/mmm", "property": "orbital make-up of the electronic states", "method": {"name": "r²SCAN, with Löwdin's projections of the states", "program": "our DFT code", "known_error": "In our tests on 61 crystals, our DFT code and VASP agreed within 0.05 eV on a centre and 1 point on a share nine times in ten, but another choice of orbitals often changes a share by 10 to 60% of itself, and typically moves a centre by 0.1 eV, or by 0.3 for an early metal's d and 0.7 for a metal's p."}, "notes": ["Our DFT code projects the states on free atoms' orbitals, made orthogonal by Löwdin's method, and our own script averages over energy, so counts and shares are approximate.", "A shell's centre is the mean energy of the middle 80% of its filled states, over all its element's atoms, and its marks are the means around their 10% and 90% points. Its count includes its share of the bonds, so a formally empty shell has one too.", "Energies are from the Fermi level, and states are counted down to −17 eV. A shell may have gaps between its marks, so its centre is a mean and needn't be a level. Weight in a distant band can pull a mark far out, and the centre too.", "Densities of states are of both spins, and are converged to about 5%, except beside narrow peaks and in dips. Those at the Fermi level are averaged over about 0.1 eV, so beside a steep edge they take in its tail.", "The rest of the states lies in shells that aren't named, such as most elements' outer s, or in no orbital, as between the atoms. Most metals' empty p shells aren't projected on, so their neighbours' counts and shares take in part of that weight.", "These states are calculated without spin–orbit coupling, which would split W 5d."], "values": {"filled_shells": {"Nb 4d": {"electrons_per_atom": 4.2, "centre_eV": -2.56, "lower_mark_eV": -4.7, "upper_mark_eV": -0.9}, "W 5d": {"electrons_per_atom": 4.8, "centre_eV": -2.94, "lower_mark_eV": -4.9, "upper_mark_eV": -1.1}, "Mo 4d": {"electrons_per_atom": 5.2, "centre_eV": -3.05, "lower_mark_eV": -5.1, "upper_mark_eV": -1.2}}, "states_at_the_fermi_level_per_eV_per_atom": 0.46, "mean_states_per_eV_per_atom_in_ranges_from_the_fermi_level": {"−1.5 to 0 eV": 0.61, "−0.3 to 0 eV": 0.39, "0 to 0.3 eV": 0.5, "0 to 1.5 eV": 0.72}, "shares_at_the_fermi_level_percent": {"W 5d": 42, "Mo 4d": 31, "Nb 4d": 11, "the rest": 16}, "states_at_the_fermi_level_per_eV_per_atom_of_its_element": {"Nb 4d": 0.5, "W 5d": 0.39, "Mo 4d": 0.36}}, "structure": {"cell": {"a": 3.171, "c": 15.888}, "sites": [["Nb", "1a", 0, 0, 0], ["W", "1d", 0.5, 0.5, 0.5], ["W", "2h", 0.5, 0.5, 0.104], ["W", "2h", 0.5, 0.5, 0.302], ["Mo", "2g", 0, 0, 0.2021], ["Mo", "2g", 0, 0, 0.4007]], "relaxed_in": "r²SCAN", "starting_structure": "a calculated one from the Alexandria database"}, "ground_state": {"method": "r²SCAN", "program": "our DFT code", "energy_above_hull_meV_per_atom": 25, "magnetic_order": "none"}, "notes_on_the_results": {"notes": ["Within 1.5 eV of the Fermi level the density of states, per eV and atom and averaged over about 0.1 eV, is highest (1.32) at the lower end of that range. Within 1.5 eV of the Fermi level it is lowest (0.33) at −0.35 eV."]}, "run_times": {"this_property": ["Our DFT code, r²SCAN single point with density of states (10 atoms, 363 k-points, 2,205-point k-mesh for the density of states): 19 s on 16 vCPUs (AMD EPYC)."]}}